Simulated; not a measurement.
{"material": "amorphous SiO₂/largely crystalline HfO₂ with an oxide layer of 50% Nd and 50% U, at 3.6×10¹⁴ cations/cm²", "family": "thinner and thicker dipole layers between amorphous silica and largely crystalline hafnia", "design": {"dopant": "U", "codopant": "Nd", "share": 50, "cations": 4}, "added_cations_1e14_per_cm2": {"Nd": 1.81, "U": 1.81}, "method": "Learned potentials made this structure. NEP89 quenched the two films, and PET-MAD relaxed them, and then, with every mass set to 25 u, melted the middle of the stack at 5000 K, held it at 3200 K for 4.5 ps, cooled it to 1400 K in 9 ps and then to 100 K, and relaxed it. r²SCAN in our DFT code at 500 eV (PAW, Γ point, dipole correction) then relaxed it for up to 12 steps, towards 0.12 eV/Å. Atoms tagged 0 stayed where the potentials put them, and those tagged 2 moved as one body. The undoped stacks' and crystalline oxides' values were calculated beforehand in our DFT code, with the same PAW files. A threshold shift is the vacuum step of a blank, which is the same stack with a layer of HfO₂, less this stack's. The learned potential is poor for open 4f shells, so it melted La in place of Nd, and only the DFT relaxation tells the two apart. There Nd is trivalent, with its 4f electrons held in the core, so their levels are left out of the gap. The blank's layer has as many cations as this one. What HSE06 adds to the blank is taken from a blank with eight. No cell was tested for whether bonds still join the silica to the hafnia.", "check_against_measurements": "At this dose the method failed its check. With La, Al and Y, mean shifts from the blank were 0.165 V off, where predicting no shift gives 0.166, though the three came out in the measured order. From the stack with no layer, which wasn't the check's zero, they were 0.05 V off. The measured values were interpolated or scaled from other doses, and the other elements and quantities are unchecked at this one. No measured shift was compared for Nd. No measured shift was compared for U.", "limits": "There is no silicon channel, gate metal or fixed charge, and the layer was put at the interface by hand. The potentials have no explicit long-range electrostatics. PET-MAD's energies favour large dipoles more than r²SCAN's do, so it probably exaggerates differences between layers. The slab's free faces can set its gap. The melt's height is fixed by an assumed volume for each oxide, which the added thickness mostly repeats.", "note": "This is one small glass. Its step scatters from glass to glass by 0.6 to 1.2 V, depending on the layer, so only the mean of many is a prediction. A state's shares are as our DFT code divides it among the atoms, and another division would give other shares.", "caution": "Some of these results are doubtful; see the notes after them.", "zero_of_the_shifts": "The blank only adds HfO₂ to HfO₂, which should shift nothing, yet its vacuum step lies 0.21 ± 0.05 V from that of the stack with no layer, for an unknown cause. So the zero of these shifts is unsure by about that much, and those from the blank were mostly more negative than the measured ones.", "threshold_shift_of_all_cells_V": {"mean": -0.228, "standard_error": 0.063, "cells": 125, "mean_from_the_stack_with_no_layer": -0.016}, "r2SCAN": {"vacuum_step_hafnia_less_silica_eV": -0.98, "slab_gap_eV": 1.504, "highest_filled_state_shares": {"O": 0.93, "Si": 0.0, "Hf": 0.07, "U": 0.0, "Nd": 0.0}, "lowest_empty_state_shares": {"O": 0.13, "Si": 0.0, "Hf": 0.0, "U": 0.86, "Nd": 0.0}, "threshold_shift_V": -0.249, "largest_force_left_eV_per_angstrom": 0.119, "dopants": {"Nd": {"effective_coordination_number": 5.64, "oxygen_bond_angstrom": 2.381, "share_of_its_oxygens_on_Si": 0.33, "share_of_its_oxygens_on_Hf": 0.75}, "U": {"effective_coordination_number": 3.95, "oxygen_bond_angstrom": 1.949, "share_of_its_oxygens_on_Si": 0.5, "share_of_its_oxygens_on_Hf": 0.38}}, "Si_O_Si_bridges": 41, "oxygens_on_one_Si": 14, "O_O_bonds": 0}, "structure_from_the_learned_potentials": {"cell_angstrom": [10.5, 10.5, 28.0], "elements": "O Si Si O O O Si O O O O Si O Si Si O Si Si O O O Si Si O O O O O O O O O Si O O O Si Si O O O Si O O O O Si O Si O Si O O O O Si O O Si Si O O Si Si O O Si O Si O O O Hf O O Hf O O Hf O O O Hf Hf Hf O O Hf O O Hf O O Hf O O O Hf O O O O O O Hf Hf O O O O O O O O O O O Hf Hf O O O O O O Hf Hf O O Hf O O Hf Hf Hf O O O O Hf O Hf Hf Hf O U U O O O O Nd O Nd O O O", "tags": "1101111001111010111110111011011110010100000000110000011001111100100100001221221122211221221112221111111221112112122212211121221222112222211112211111111111111", "positions_angstrom": [[1.648, 2.339, 9.076], [2.137, 8.614, 9.181], [0.545, 3.571, 8.677], [1.628, 3.554, 17.798], [0.142, 4.419, 9.944], [10.366, 9.822, 12.455], [8.8, 2.178, 13.361], [4.433, 6.752, 5.09], [5.133, 9.379, 5.586], [1.272, 8.601, 10.536], [4.83, 5.459, 9.297], [5.174, 3.667, 15.552], [3.635, 7.653, 15.209], [8.955, 9.348, 6.727], [6.853, 9.026, 10.924], [5.259, 4.156, 5.146], [9.701, 5.56, 10.588], [0.182, 0.712, 11.595], [7.802, 8.873, 15.537], [4.249, 1.533, 9.755], [8.745, 4.798, 11.606], [8.358, 6.497, 7.98], [6.488, 6.745, 12.5], [7.575, 2.711, 12.347], [10.199, 1.944, 12.528], [4.256, 7.725, 7.527], [8.963, 6.438, 9.464], [10.486, 6.539, 11.559], [6.817, 6.023, 7.904], [8.477, 0.743, 14.08], [7.288, 9.579, 12.373], [8.104, 9.232, 9.9], [5.584, 0.611, 9.307], [9.848, 2.943, 7.703], [9.446, 10.3, 7.941], [6.541, 7.438, 11.012], [4.066, 5.213, 5.524], [2.595, 1.151, 9.774], [5.896, 3.523, 7.556], [5.955, 1.586, 5.631], [10.474, 4.151, 5.413], [6.244, 3.152, 6.01], [1.408, 8.662, 7.764], [2.59, 8.597, 5.523], [10.284, 9.016, 5.801], [8.441, 7.936, 7.3], [7.294, 4.099, 11.519], [9.733, 0.81, 10.276], [6.064, 0.06, 6.244], [7.864, 3.404, 5.824], [1.165, 8.214, 6.23], [2.559, 4.74, 5.076], [1.379, 4.453, 7.58], [7.211, 1.085, 9.319], [1.76, 0.914, 11.189], [1.242, 4.994, 6.028], [0.971, 6.608, 6.059], [2.772, 7.062, 9.289], [4.187, 8.465, 13.877], [8.608, 0.165, 9.322], [5.57, 9.827, 10.311], [6.904, 4.053, 9.918], [9.262, 3.897, 6.488], [3.867, 6.323, 8.317], [2.767, 10.132, 9.16], [5.434, 0.229, 7.744], [4.122, 8.143, 5.929], [2.133, 6.247, 13.259], [6.134, 4.733, 8.618], [9.126, 5.378, 7.13], [7.634, 10.082, 6.087], [3.843, 5.244, 7.123], [8.676, 9.022, 13.719], [5.523, 7.832, 21.107], [5.522, 0.055, 20.913], [3.415, 2.41, 17.732], [9.023, 7.831, 21.105], [7.275, 5.345, 22.868], [2.906, 5.775, 15.016], [10.281, 7.746, 14.084], [9.025, 0.054, 20.914], [0.272, 2.904, 22.918], [9.023, 4.052, 22.495], [9.085, 0.055, 18.849], [7.171, 7.908, 17.269], [3.772, 5.346, 22.868], [9.021, 2.581, 21.105], [7.239, 2.638, 17.673], [3.772, 8.154, 22.92], [7.272, 2.904, 22.924], [2.146, 5.22, 18.763], [7.456, 5.351, 15.108], [7.874, 7.147, 13.265], [9.024, 9.301, 22.497], [0.274, 8.153, 22.92], [0.274, 0.096, 22.871], [5.424, 9.204, 17.03], [5.526, 5.261, 18.766], [8.809, 6.612, 17.044], [7.254, 4.061, 19.08], [9.03, 3.946, 17.216], [7.24, 1.335, 19.296], [2.042, 0.996, 17.23], [0.272, 5.346, 22.868], [2.024, 4.051, 22.495], [3.785, 7.896, 17.473], [3.877, 4.012, 18.94], [0.577, 5.227, 15.326], [7.273, 0.094, 22.871], [5.74, 4.055, 17.074], [0.284, 5.996, 19.171], [9.025, 5.305, 20.911], [2.087, 8.773, 17.262], [2.024, 0.054, 20.914], [5.524, 5.306, 20.912], [5.524, 2.58, 21.108], [10.485, 9.238, 18.714], [5.524, 4.052, 22.495], [7.272, 6.716, 21.395], [0.2, 1.277, 19.227], [3.8, 1.209, 19.311], [5.5, 1.422, 17.405], [2.024, 2.58, 21.106], [6.388, 2.704, 15.124], [3.773, 2.904, 22.921], [3.773, 1.465, 21.396], [8.9, 5.384, 18.716], [7.274, 8.153, 22.922], [2.022, 5.305, 20.912], [2.023, 9.301, 22.496], [8.656, 1.196, 17.126], [2.707, 6.03, 16.993], [0.272, 6.716, 21.394], [5.524, 9.302, 22.497], [0.272, 1.465, 21.395], [2.023, 7.832, 21.104], [3.773, 0.095, 22.872], [3.787, 6.555, 19.239], [7.301, 6.602, 19.207], [1.828, 10.101, 18.701], [4.646, 4.944, 14.71], [7.272, 1.466, 21.397], [3.772, 6.716, 21.394], [5.468, 10.408, 18.796], [5.172, 7.378, 13.196], [9.218, 5.434, 15.153], [1.149, 7.888, 12.487], [6.304, 5.134, 12.288], [3.818, 9.226, 19.042], [5.59, 6.668, 17.287], [2.877, 8.798, 12.948], [6.316, 0.386, 15.272], [3.741, 2.906, 15.805], [0.159, 2.277, 16.549], [7.375, 9.318, 18.661], [4.779, 9.89, 14.155], [9.277, 3.284, 14.479]]}, "structure_after_r2SCAN": {"cell_angstrom": [10.5, 10.5, 28.0], "elements": "O Si Si O O O Si O O O O Si O Si Si O Si Si O O O Si Si O O O O O O O O O Si O O O Si Si O O O Si O O O O Si O Si O Si O O O O Si O O Si Si O O Si Si O O Si O Si O O O Hf O O Hf O O Hf O O O Hf Hf Hf O O Hf O O Hf O O Hf O O O Hf O O O O O O Hf Hf O O O O O O O O O O O Hf Hf O O O O O O Hf Hf O O Hf O O Hf Hf Hf O O O O Hf O Hf Hf Hf O U U O O O O Nd O Nd O O O", "tags": "1101111001111010111110111011011110010100000000110000011001111100100100001221221122211221221112221111111221112112122212211121221222112222211112211111111111111", "positions_angstrom": [[1.656, 2.357, 9.049], [2.119, 8.629, 9.184], [0.545, 3.571, 8.677], [1.418, 4.16, 17.719], [0.098, 4.407, 9.948], [10.299, 10.033, 12.434], [8.752, 2.401, 13.341], [4.433, 6.752, 5.09], [5.133, 9.379, 5.586], [1.157, 8.652, 10.483], [4.823, 5.457, 9.295], [4.96, 4.221, 15.407], [3.49, 8.01, 15.08], [8.955, 9.348, 6.727], [6.876, 9.111, 10.894], [5.259, 4.156, 5.146], [9.724, 5.61, 10.59], [0.139, 0.908, 11.564], [7.591, 9.329, 15.493], [4.242, 1.564, 9.735], [8.706, 4.964, 11.636], [8.358, 6.497, 7.98], [6.437, 6.916, 12.534], [7.508, 2.878, 12.346], [10.134, 2.143, 12.487], [4.256, 7.725, 7.527], [8.997, 6.478, 9.451], [10.579, 6.563, 11.536], [6.817, 6.023, 7.904], [8.358, 0.987, 14.053], [7.267, 9.736, 12.324], [8.145, 9.318, 9.906], [5.582, 0.654, 9.29], [9.848, 2.943, 7.703], [9.446, 10.3, 7.941], [6.636, 7.521, 11.022], [4.066, 5.213, 5.524], [2.592, 1.185, 9.776], [5.896, 3.523, 7.556], [5.955, 1.586, 5.631], [10.474, 4.151, 5.413], [6.244, 3.152, 6.01], [1.408, 8.662, 7.764], [2.59, 8.597, 5.523], [10.284, 9.016, 5.801], [8.441, 7.936, 7.3], [7.251, 4.269, 11.531], [9.724, 0.962, 10.222], [6.064, 0.06, 6.244], [7.864, 3.404, 5.824], [1.165, 8.214, 6.23], [2.559, 4.74, 5.076], [1.379, 4.453, 7.58], [7.204, 1.141, 9.283], [1.729, 1.035, 11.192], [1.242, 4.994, 6.028], [0.971, 6.608, 6.059], [2.78, 7.091, 9.3], [4.119, 8.753, 13.75], [8.614, 0.244, 9.295], [5.575, 9.865, 10.279], [6.902, 4.115, 9.936], [9.262, 3.897, 6.488], [3.867, 6.323, 8.317], [2.75, 10.149, 9.205], [5.434, 0.229, 7.744], [4.122, 8.143, 5.929], [2.025, 6.515, 13.271], [6.134, 4.733, 8.618], [9.126, 5.378, 7.13], [7.634, 10.082, 6.087], [3.843, 5.244, 7.123], [8.561, 9.33, 13.742], [5.245, 8.506, 20.973], [5.244, 0.729, 20.779], [3.231, 3.094, 17.612], [8.745, 8.506, 20.971], [6.997, 6.02, 22.734], [2.788, 6.02, 15.021], [10.168, 8.013, 14.041], [8.747, 0.729, 20.78], [-0.006, 3.579, 22.784], [8.745, 4.727, 22.361], [8.817, 0.638, 18.722], [6.907, 8.425, 17.215], [3.494, 6.02, 22.734], [8.743, 3.255, 20.971], [6.969, 3.184, 17.527], [3.494, 8.828, 22.786], [6.994, 3.578, 22.789], [1.867, 5.844, 18.664], [7.249, 5.498, 15.111], [7.78, 7.323, 13.399], [8.746, 9.976, 22.363], [-0.004, 8.828, 22.786], [-0.004, 0.77, 22.736], [5.213, 9.726, 16.914], [5.241, 5.835, 18.667], [8.51, 7.073, 16.88], [6.971, 4.67, 18.9], [8.814, 4.468, 17.144], [6.948, 1.965, 19.155], [1.888, 1.643, 17.083], [-0.006, 6.02, 22.734], [1.746, 4.726, 22.36], [3.52, 8.461, 17.285], [3.592, 4.632, 18.916], [0.333, 5.541, 15.312], [6.995, 0.769, 22.736], [5.322, 4.481, 17.018], [0.005, 6.619, 19.032], [8.747, 5.98, 20.776], [1.869, 9.419, 17.061], [1.746, 0.729, 20.779], [5.246, 5.98, 20.778], [5.246, 3.255, 20.974], [10.286, 9.902, 18.587], [5.246, 4.726, 22.361], [6.994, 7.391, 21.26], [-0.127, 1.975, 19.021], [3.534, 1.849, 19.167], [5.221, 1.91, 17.217], [1.746, 3.254, 20.971], [6.056, 3.116, 15.052], [3.495, 3.579, 22.787], [3.495, 2.14, 21.262], [8.636, 5.96, 18.602], [6.996, 8.828, 22.788], [1.744, 5.98, 20.778], [1.745, 9.976, 22.362], [8.355, 1.726, 16.984], [2.458, 6.608, 16.892], [-0.006, 7.39, 21.26], [5.246, 9.976, 22.363], [-0.006, 2.14, 21.261], [1.745, 8.506, 20.97], [3.495, 0.77, 22.737], [3.51, 7.189, 19.103], [7.052, 7.222, 19.082], [1.645, 10.737, 18.531], [4.667, 5.566, 14.591], [6.994, 2.14, 21.262], [3.494, 7.391, 21.26], [5.204, 10.986, 18.672], [5.125, 7.682, 13.072], [8.992, 5.741, 15.092], [1.04, 8.094, 12.476], [6.264, 5.302, 12.303], [3.556, 9.83, 18.885], [5.344, 7.174, 17.159], [2.839, 8.993, 12.725], [6.157, 0.786, 15.215], [3.331, 3.829, 15.608], [-0.069, 2.817, 16.61], [7.117, 9.917, 18.56], [4.725, 10.179, 14.025], [9.164, 3.529, 14.456]]}, "notes_on_the_results": {"known_limit": "Where our DFT code holds a lanthanide's 4f shell in the core, it uses pslibrary's PAW files with an added f projector. That projector was set by agreement with VASP, so a repeat in VASP isn't wholly independent. "}, "run_times": ["melt and quench of 2 cells with the learned potential PET-MAD, 64 runs (157 atoms): 1,991 to 5,179 s each on 4 vCPUs (AMD EPYC, Intel Xeon).", "r²SCAN relaxation in our DFT code, 126 runs (157 atoms): 367 to 2,082 s each on 16 vCPUs (AMD EPYC, Intel Xeon).", "HSE06 single point in our DFT code, 4 runs (157 atoms): 545 to 947 s each on 16 vCPUs (AMD EPYC)."]}